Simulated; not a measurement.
{"formula": "La2CuZn4Si3", "space_group": "P-4m2", "property": "orbital make-up of the electronic states", "method": {"name": "r²SCAN, with Löwdin's projections of the states", "program": "our DFT code", "known_error": "In our tests on 61 crystals, our DFT code and VASP agreed within 0.05 eV on a centre and 1 point on a share nine times in ten, but another choice of orbitals often changes a share by 10 to 60% of itself, and typically moves a centre by 0.1 eV, or by 0.3 for an early metal's d and 0.7 for a metal's p."}, "notes": ["Our DFT code projects the states on free atoms' orbitals, made orthogonal by Löwdin's method, and our own script averages over energy, so counts and shares are approximate.", "A shell's centre is the mean energy of the middle 80% of its filled states, over all its element's atoms, and its marks are the means around their 10% and 90% points. Its count includes its share of the bonds, so a formally empty shell has one too.", "In our tests against measurement (in arXiv:1505.05245 and arXiv:2007.11150), r²SCAN put the d states of Zn and Cd 1.6 to 3.2 eV too high.", "Energies are from the Fermi level, and states are counted down to −12 eV, or −17 for La 5d, Zn 3d and Si 3p. A shell may have gaps between its marks, so its centre is a mean and needn't be a level. Weight in a distant band can pull a mark far out, and the centre too.", "Densities of states are of both spins, and are converged to about 5%, except beside narrow peaks and in dips. Those at the Fermi level are averaged over about 0.1 eV, so beside a steep edge they take in its tail.", "The rest of the states lies in shells that aren't named, such as most elements' outer s, or in no orbital, as between the atoms. Most metals' empty p shells aren't projected on, so their neighbours' counts and shares take in part of that weight.", "The d shell of La is wide enough to take in part of the neighbours' states, so its weight in the filled states and at the Fermi level can be too high.", "The f shell of La is empty in the free atom, so its count is mixed in from other states, and its weight in the filled states and at the Fermi level depends much on the projection."], "structure": {"cell": {"a": 4.208, "c": 10.337}, "sites": [["La", "2g", 0, 0.5, 0.2484], ["Cu", "1a", 0, 0, 0], ["Zn", "1c", 0.5, 0.5, 0.5], ["Zn", "1d", 0, 0, 0.5], ["Zn", "2g", 0, 0.5, 0.8746], ["Si", "1b", 0.5, 0.5, 0], ["Si", "2g", 0, 0.5, 0.6372]], "relaxed_in": "r²SCAN", "starting_structure": "a calculated one from the Alexandria database"}, "values": {"filled_shells": {"La 5d": {"electrons_per_atom": 2.6, "centre_eV": -2.79, "lower_mark_eV": -7.8, "upper_mark_eV": -0.4}, "La 4f": {"electrons_per_atom": 0.2, "centre_eV": -1.99, "lower_mark_eV": -5.7, "upper_mark_eV": -0.3}, "Cu 3d": {"electrons_per_atom": 9.8, "centre_eV": -3.05, "lower_mark_eV": -3.8, "upper_mark_eV": -2.3}, "Zn 3d": {"electrons_per_atom": 9.9, "centre_eV": -7.89, "lower_mark_eV": -8.3, "upper_mark_eV": -7.5}, "Si 3p": {"electrons_per_atom": 3.6, "centre_eV": -3.2, "lower_mark_eV": -6.7, "upper_mark_eV": -1.1}}, "states_at_the_fermi_level_per_eV_per_atom": 0.2, "mean_states_per_eV_per_atom_in_ranges_from_the_fermi_level": {"−1.5 to 0 eV": 0.33, "−0.3 to 0 eV": 0.28, "0 to 0.3 eV": 0.25, "0 to 1.5 eV": 0.41}, "shares_at_the_fermi_level_percent": {"La 5d": 41, "Si 3p": 24, "La 4f": 6, "Cu 3d": 3, "Zn 3d": 2, "the rest": 25}, "states_at_the_fermi_level_per_eV_per_atom_of_its_element": {"La 5d": 0.4, "La 4f": 0.058, "Cu 3d": 0.054, "Zn 3d": 0.008, "Si 3p": 0.16}}, "ground_state": {"method": "r²SCAN", "program": "our DFT code", "energy_above_hull_meV_per_atom": 57, "magnetic_order": "none"}, "notes_on_the_results": {"notes": ["Within 1.5 eV of the Fermi level the density of states, per eV and atom and averaged over about 0.1 eV, is highest (0.76) at +1.40 eV. Within 1.5 eV of the Fermi level it is lowest (0.15) at +0.50 eV."]}, "run_times": {"this_property": ["Our DFT code, r²SCAN single point with density of states (10 atoms, 324 k-points, 1,792-point k-mesh for the density of states): 25 s on 16 vCPUs (AMD EPYC)."]}}